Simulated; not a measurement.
{"formula": "BaB2Se6", "space_group": "Cmce", "property": "point defect", "of": {"defect": "Sb on Se's site", "site": ["Se", "16g", 0.208, 0.1853, 0.5921]}, "method": {"name": "r²SCAN supercell at one k-point, searched from several starting structures in PBEsol, corrected for its size, and set against HSE06's band edges", "program": "VASP 6.6.1, with our DFT code for the band edges and the permittivity, and pydefect 0.10.1 for the correction", "known_error": "Twenty-four acceptors' levels were 0.26 eV from measured ones on average, and mostly too deep; formation energies were 0.5 eV off for Schottky and Frenkel pairs, nearly all in halides, and a like calculation of neutral oxygen vacancies was 0.8 eV off."}, "notes": ["The remaining notes are on the crystal's structure and ground state.", "The gap in r²SCAN is typically 20 to 30% too narrow, by our tests."], "caution": "Some of these results are doubtful; see the notes after them.", "structure": {"cell": {"a": 11.398, "b": 7.715, "c": 10.515}, "sites": [["Ba", "4a", 0, 0, 0], ["B", "8d", 0.3867, 0, 0], ["Se", "8f", 0, 0.0993, 0.3634], ["Se", "16g", 0.208, 0.1853, 0.5921]], "relaxed_in": "r²SCAN", "starting_structure": "a measured one from the Crystallography Open Database"}, "values": {"host_band_gap_eV": 2.71, "stable_charges": [1, 0, -1], "transition_levels": [{"charges": "+1/0", "above_valence_band_eV": 0.86, "below_conduction_band_eV": 1.85}, {"charges": "0/-1", "above_valence_band_eV": 1.31, "below_conduction_band_eV": 1.4}], "formation_energy_with_fermi_level_at_valence_band_top_eV": {"+1": 1.28, "0": 2.14, "-1": 3.45}, "formation_energy_with_fermi_level_in_mid_gap_eV": 2.1, "growth_for_these_energies": {"favours_the_defect": "most", "chemical_potentials_from_elements_at_0_K_eV": {"Sb": -0.61, "Se": -0.11}, "in_equilibrium_with": ["solid Ba₂B₄Se₁₃ from the Materials Project", "solid BaB₂Se₄ (structure by analogy)", "solid BSe from our own calculations", "solid BaSb₂Se₄ from the Materials Project"]}, "unpaired_electrons": {"+1": 0, "0": 1, "-1": 0}, "capture_of_a_carrier": {"charge_before": 0, "captures": "electron", "zero_phonon_line_eV": 1.4, "relaxation_energy_eV": 0.5, "mean_phonon_energy_meV": 24, "huang_rhys_factor": 20.6, "classical_barrier_to_nonradiative_capture_eV": 0.41, "emission_peak_if_radiative_eV": 0.9, "emission_width_at_300_K_eV": 0.39}}, "ground_state": {"method": "r²SCAN", "program": "our DFT code", "energy_above_hull_meV_per_atom": 4, "magnetic_order": "none"}, "notes_on_the_results": {"notes": ["Charges from +1 to −1 were calculated, in a supercell of 54 atoms whose images lie 10.5 Å apart. There, at one mean-value k-point, away from Γ, VASP relaxed ten defect structures with PBEsol, and then, with r²SCAN, the best at each charge that the defect held. A relaxation stops, often at its first step in the second functional, once it is predicted to gain under 4 meV more in the first or 8 meV in the second, and that gain is counted. One that runs out of steps may have up to 50 meV left. The size correction (after Kumagai and Oba) uses a static permittivity taken as 10.9 to 18.0 by axis. In our DFT code's perturbation theory with r²SCAN a polar vibration is too near zero in frequency to fix the permittivity, and that vibration is taken as real and very soft. Of two sites it is on the one that is lowest at a charge of −1, by 0.36 eV in PBEsol. Its other charges were started only there, and on another site its levels may differ.", "Aligned by the mean electrostatic potential, HSE06's valence-band top lies 0.33 eV below r²SCAN's, and its conduction-band bottom 0.34 eV above r²SCAN's, whose gap is 2.03 eV with the supercell's settings. Unless it is said below, a deep level stays put while those edges move, so its depth changes by that edge's shift.", "At a charge of −1, it has 1 B at 2.24 Å and 1 Se at 2.63 Å, where Se had 1 B at 2.04 Å and 1 Se at 2.38 Å, and lies 0.3 Å off the site. At a charge of 0, with one unpaired electron and 55% of the atoms' spin on one Sb, it has 1 B at 2.24 Å and 1 Se at 2.56 Å, where Se had 1 B at 2.04 Å and 1 Se at 2.38 Å. At a charge of +1, it has 1 B at 2.23 Å and 1 Se at 2.56 Å, where Se had 1 B at 2.04 Å and 1 Se at 2.38 Å, and lies 0.5 Å off the site.", "These energies put the crystal 4 meV per atom above its competing phases of other formulas, which is within the functional's error, so it is taken as level with them, which narrows the chemical potentials' range or fixes them.", "At a charge of 0 the defect can capture an electron from the conduction-band bottom, which frees 1.40 eV. The atoms then move, by 6.8 amu^½ Å in mass-weighted distance, and give 0.50 eV to phonons, so the emission peaks at 0.90 eV. Of that relaxation, 0.18 eV is the correction for the cell's size, mostly for the ions' polarisation beyond it. The motion and its forces are only those within the cell. By the forces that set off that motion, the phonons' mean energy is 24 meV, and so the Huang–Rhys factor is 21. That makes the band 0.26 eV wide at half its height in the cold, and 0.39 eV at 300 K. The two states' parabolas cross 0.41 eV up, which is the classical barrier to capture without light. Any error in HSE06's gap passes into these energies. Stiff modes rule the phonons' mean energy, so the Huang–Rhys factor is a lower bound. The electron is taken from its band's edge, though by this method it first traps itself in this crystal, by 0.70 eV, which would lower the zero-phonon line by as much. In our tests in GaN, this method's emission peaks were 0.15 to 0.9 eV too low.", "Only the nearest neighbours are listed, so longer bonds may be left out. HSE06 often makes so wide a gap too narrow, by a few tenths of an eV or, in the widest, by over 2 eV, so levels may lie further from one edge or both than is given, and one just inside the true gap may be missed. The edges' error also passes into the formation energies of charged states, and of those with a shallow or localised carrier."]}, "run_times": {"this_property": ["Our DFT code, r²SCAN single point, 2 runs (18 atoms): 11 s (24 k-points) and 25 s (96 k-points) on 4 vCPUs (AMD EPYC).", "Our DFT code, HSE06 single point with band energies (18 atoms, 24 k-points, bands at 3 k-points): 4.5 min on 16 vCPUs (AMD EPYC).", "Our DFT code, r²SCAN single point with band energies (18 atoms, 63 k-points, bands at 4 k-points): 19 s on 4 vCPUs (AMD EPYC).", "Our DFT code, r²SCAN DFPT Γ-point phonons, permittivity and Born charges with their ground state (18 atoms, 32 k-points, further k-points of its own for the field's response): 1.8 min on 16 vCPUs (AMD EPYC).", "Our DFT code, r²SCAN DFPT Γ-point phonons with their ground state (18 atoms, 144 k-points): 2.5 min on 16 vCPUs (AMD EPYC).", "pydefect, finite-size charge corrections, 11 runs: 2 s each on 4 vCPUs, summing to 22 s.", "Its runs, timed or not, include those on the perfect crystal, and any on an element, but not those behind its hull of competing phases."]}}